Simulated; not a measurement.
{"formula": "HfP2S7", "space_group": "Fddd", "property": "relaxed structure and formation energy", "method": {"name": "r²SCAN+rVV10", "program": "dft"}, "notes": ["A learned potential took the relaxation's first steps, and DFT finished it. No distortion of lower symmetry was looked for, except any that an order of spins or orbitals brings, so the crystal may be unstable against one.", "The values with spin–orbit coupling rest on a further run, with no atom moved. All the others leave it out.", "The hull is built from a list of measured and predicted phases of these elements, in the same method. Most of those were relaxed by a learned potential and then loosely by DFT, which in a few left the potential's cell as it was.", "In our tests the cohesive energies of 22 transition metals missed by 0.4 eV per atom on average, and a compound carries its elements' errors in proportion.", "A label such as S1 counts that element's sites, in the structure's order.", "The formation energy is relative to hcp Hf, black P (measured enthalpies usually start from red P or else from white P, which lies higher) and orthorhombic S₈.", "Our list of phases has no other structure of this formula, so none was compared.", "The gap in r²SCAN+rVV10 is typically 20 to 30% too narrow, by our tests."], "structure": {"origin_choice": 2, "cell": {"a": 8.591, "b": 14.852, "c": 29.758}, "sites": [["Hf", "16g", 0.125, 0.125, 0.0148], ["P", "32h", 0.1289, 0.3167, 0.1821], ["S", "16f", 0.125, 0.401, 0.125], ["S", "32h", 0.0301, 0.2852, 0.4244], ["S", "32h", 0.0763, 0.0037, 0.9481], ["S", "32h", 0.0892, 0.344, 0.7321]], "relaxed_in": "r²SCAN+rVV10", "before_relaxation": {"source": "a guess, made by putting other elements into another crystal's structure, and relaxing or resizing it with learned potentials", "space_group": "Fddd", "origin_choice": 2, "cell": {"a": 9.003, "b": 15.077, "c": 30.2}, "sites": [["Hf", "16g", 0.125, 0.125, 0.0111], ["P", "32h", 0.1225, 0.3137, 0.1826], ["S", "16f", 0.125, 0.3933, 0.125], ["S", "32h", 0.0211, 0.285, 0.429], ["S", "32h", 0.0737, 0.0021, 0.9486], ["S", "32h", 0.1042, 0.3418, 0.7292]]}}, "values": {"formation_energy_eV_per_atom": -0.721, "energy_above_hull_meV_per_atom": 0, "cohesive_energy_eV_per_atom": 4.25, "band_gap_eV": 2.02, "gap_is_direct": false, "least_direct_gap_eV": 2.08, "density_g_per_cm3": 3.25, "volume_Å3_per_atom": 23.73, "magnetic_order": "none", "formation_energy_with_spin_orbit_eV_per_atom": -0.719, "band_gap_with_spin_orbit_eV": 2.02, "least_direct_gap_with_spin_orbit_eV": 2.08, "dimensions_of_bonding": 3, "is_polar": false, "nearest_neighbours_Å": {"P–S": 2.01, "Hf–S": 2.61}, "neighbours": {"Hf": "8 S at 2.61 to 2.80 Å", "P": "4 S (2 at 2.01, 1 at 2.05 and 1 at 2.11 Å)", "S1": "2 P at 2.11 Å (107° apart)", "S2": "1 P at 2.01 Å and 1 Hf at 2.61 Å (P–S–Hf 89°)", "S3": "1 P at 2.05 Å and 2 Hf at 2.71 and 2.80 Å", "S4": "1 P at 2.01 Å and 1 Hf at 2.68 Å (P–S–Hf 92°)"}, "lowest_mixture_of_other_formulas": [{"formula": "HfP2S8", "space_group": "P-4n2", "share_of_atoms": 0.55, "formation_energy_eV_per_atom": -0.652, "structure_is_by_analogy": true}, {"formula": "HfP2S6", "space_group": "R3", "share_of_atoms": 0.45, "formation_energy_eV_per_atom": -0.785, "structure_is_from": "our own calculations"}], "energy_above_that_mixture_meV_per_atom": -9}, "notes_on_the_results": {"notes": ["Through its 8 S, Hf shares edges with 2 Hf and 4 P. Through its 4 S, P shares edges with 2 Hf, and a corner with 1 P (P–S–P 107°).", "The relaxed crystal is itself among the listed phases, one built by analogy with a form of ZrP₂S₇.", "No moments survive from a start with parallel spins.", "The band gap is indirect, from a point near k = (0.32, 0.31, 0) to a point near k = (0.08, 1, 1). The least direct gap lies at Γ. Here k is in the reciprocal axes of the conventional cell."], "on_the_method": {"known_error": "On compounds with a large volume per atom in our tests, it missed measured formation enthalpies by 0.06 eV per atom and volumes by 1.7% on average. Its competing phases and elements may have used any of our builds. Put on one zero, their energies agreed within 0.13 meV per atom in nine of ten, but about one magnetic run in fifty ended in another state."}}, "run_times": {"relaxation_and_ground_state": ["The learned potential PET-MAD, first guess at the structure, which DFT may not use (40 atoms): 15 s on 4 vCPUs (AMD EPYC).", "r²SCAN+rVV10 single point, 2 runs (40 atoms): 15 s (48 k-points) and 18 s (15 k-points, spin-polarised) on 16 vCPUs (AMD EPYC).", "r²SCAN+rVV10 single point (40 atoms, 9 k-points): 15 s on 4 vCPUs (AMD EPYC).", "r²SCAN+rVV10 relaxation (40 atoms, 15 k-points, 7 steps): 17 s on 16 vCPUs (AMD EPYC).", "r²SCAN+rVV10 single point with band energies, 3 runs (40 atoms, 15 k-points): from 22 s (bands at 41 k-points) to 36 s (bands at 37 k-points) on 16 vCPUs (AMD EPYC), summing to 83 s.", "r²SCAN+rVV10+SOC single point with band energies (40 atoms, 9 k-points, bands at 11 k-points): 37 s on 16 vCPUs (AMD EPYC).", "Together these used 47 vCPU-minutes."]}}